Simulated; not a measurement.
{"formula": "MnP5O15", "space_group": "P2_1/m", "property": "band gap", "method": {"name": "HSE06, without phonons or spin–orbit coupling", "program": "dft", "known_error": "In our tests on 44 magnetic insulators of 3d metals, HSE06 missed the measured gap, mostly an edge of absorption, by 0.7 eV on average, and was usually too wide."}, "notes": ["Coordinates of k are in the reciprocal axes of the conventional cell.", "The remaining notes are on the crystal's structure and ground state.", "r²SCAN+U+rVV10 can choose the wrong magnetic order, or give one to a crystal that really has none."], "caution": "The crystal's structure or ground state is in some doubt; see the notes after the results.", "structure": {"cell": {"a": 4.934, "b": 13.309, "c": 8.734, "beta": 102.53}, "sites": [["Mn", "2a", 0, 0, 0], ["P", "2e", 0.0255, 0.25, 0.4915], ["P", "4f", 0.1521, 0.0705, 0.682], ["P", "4f", 0.5007, 0.1398, 0.9794], ["O", "2e", 0.3158, 0.25, 0.465], ["O", "2e", 0.4463, 0.25, 0.0329], ["O", "2e", 0.8376, 0.25, 0.3312], ["O", "4f", -0.0229, 0.0263, 0.7898], ["O", "4f", 0.038, 0.6599, 0.4034], ["O", "4f", 0.1899, 0.623, -0.0193], ["O", "4f", 0.2837, 0.0064, 0.5859], ["O", "4f", 0.3388, 0.0697, 0.062], ["O", "4f", 0.3891, 0.1397, 0.799]], "relaxed_in": "r²SCAN+U+rVV10 (U = 1.7 eV on Mn)", "starting_structure": "a calculated one from the Alexandria database"}, "values": {"band_gap_eV": 2.19, "gap_type": "direct", "valence_top_at": "zone-boundary point k = (0.5, 0, 0)", "conduction_bottom_at": "zone-boundary point k = (0.5, 0, 0)", "least_direct_gap_eV": 2.19, "sizes_of_the_largest_moments_within_atomic_spheres_μB": {"Mn": 2.55, "O": 0.39}}, "ground_state": {"method": "r²SCAN+U+rVV10", "program": "dft", "energy_above_hull_meV_per_atom": 107, "band_gap_eV": 0.86, "magnetic_order": "ferromagnetic", "kind_of_order_is_decided_in_this_method": false}, "notes_on_the_results": {"notes": ["Both edges belong to the minority spin.", "The remaining notes are on the crystal's structure and ground state.", "The crystal's relaxation moved far from the starting structure.", "The magnetic order is undecided, since the lowest states are too close to rank with confidence."]}, "run_times": {"this_property": ["HSE06 single point with band energies (42 atoms, 20 k-points, bands at 7 k-points, spin-polarised): 38 s on 32 vCPUs (AMD EPYC)."]}}